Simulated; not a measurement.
{"formula": "BaSr(SeO3)2", "space_group": "R-3", "property": "Seebeck coefficient against doping and temperature", "of": {"carriers": "electrons"}, "method": {"name": "Boltzmann equation at a constant relaxation time, on r²SCAN's bands with spin–orbit coupling", "program": "The DFT code and BoltzTraP2 26.3.1", "known_error": "In our only tests with gaps over 1 eV in r²SCAN, on three oxides and TiCoSb, whose gaps reach 2.2 eV, it fell short of all 14 measured coefficients, typically by a third."}, "notes": ["BoltzTraP2 interpolated the bands from 259 k-points that symmetry leaves distinct, and misses further points near the edges by about 1 meV.", "Each mass is that of one parabolic band with as many electrons and the same conductivity or Seebeck coefficient.", "The values without an axis are for grains of all orientations side by side.", "While one sign of carrier conducts, the coefficient depends on how the relaxation time changes with energy, and not on its length. The second set of values has scattering in proportion to the density of states, which in doped crystals missed measurements by more, nearly always falling short, and sometimes had the wrong sign.", "Doping only moves the Fermi level in the static crystal's bands, which is crude at 10²¹ per cm³. Phonon drag and polarons are left out, and whether the crystal can be so doped or so heated isn't calculated.", "The remaining notes are on the crystal's structure and ground state.", "The gap in r²SCAN is typically 20 to 30% too narrow, by our tests."], "caution": "Some of these results are doubtful; see the notes after them.", "values": {"net_doping_per_cm3": [1e+18, 1e+19, 1e+20, 1e+21], "seebeck_coefficient_microvolt_per_K": {"300 K": [-729, -531, -333, -138], "600 K": [-782, -584, -386, -186], "900 K": [-805, -607, -408, -207]}, "seebeck_coefficient_with_scattering_by_density_of_states_microvolt_per_K": {"300 K": [-717, -519, -322, -135], "600 K": [-786, -587, -389, -193], "900 K": [-811, -612, -414, -213]}, "seebeck_coefficient_by_axis_microvolt_per_K": {"a": {"300 K": [-729, -530, -332, -137], "600 K": [-782, -583, -384, -185], "900 K": [-804, -606, -407, -206]}, "c": {"300 K": [-734, -535, -337, -144], "600 K": [-788, -589, -391, -191], "900 K": [-812, -613, -415, -214]}}, "conductivity_over_relaxation_time_1e18_per_ohm_m_s": {"300 K": [0.012, 0.12, 1.2, 11], "600 K": [0.011, 0.11, 1.1, 10], "900 K": [0.0099, 0.099, 0.99, 9.6]}, "conductivity_over_relaxation_time_by_axis_1e18_per_ohm_m_s": {"a": {"300 K": [0.015, 0.15, 1.5, 14], "600 K": [0.014, 0.14, 1.4, 13], "900 K": [0.013, 0.13, 1.2, 12]}, "c": {"300 K": [0.0052, 0.052, 0.52, 5.1], "600 K": [0.005, 0.05, 0.5, 4.9], "900 K": [0.0047, 0.047, 0.47, 4.6]}}, "fermi_level_above_the_conduction_band_bottom_eV": {"300 K": [-0.16, -0.1, -0.04, 0.04], "600 K": [-0.37, -0.25, -0.13, 0.01], "900 K": [-0.59, -0.41, -0.23, -0.03]}, "conductivity_mass_in_electron_masses": {"300 K": [2.4, 2.4, 2.4, 2.5], "600 K": [2.6, 2.6, 2.6, 2.7], "900 K": [2.8, 2.8, 2.9, 2.9]}, "seebeck_mass_in_electron_masses": {"300 K": [6.2, 6.2, 6.1, 5.4], "600 K": [4.7, 4.7, 4.6, 4.2], "900 K": [3.7, 3.7, 3.7, 3.4]}, "highest_power_factor_over_relaxation_time_1e10_W_per_m_K2_s": {"300 K": 22, "600 K": 36, "900 K": 41}, "doping_at_that_power_factor_per_cm3": {"300 K": 7e+20, "600 K": 1e+21, "900 K": 1e+21}, "seebeck_coefficient_at_that_power_factor_microvolt_per_K": {"300 K": -170, "600 K": -186, "900 K": -207}, "gap_of_these_bands_eV": 4.71}, "structure": {"cell": {"a": 5.862, "c": 18.12}, "sites": [["Ba", "3a", 0, 0, 0], ["Sr", "3b", 0, 0, 0.5], ["Se", "6c", 0, 0, 0.2084], ["O", "18f", 0.034, 0.2795, 0.2475]], "relaxed_in": "r²SCAN", "starting_structure": "a calculated one from the Alexandria database"}, "ground_state": {"method": "r²SCAN", "program": "dft", "energy_above_hull_meV_per_atom": 95, "magnetic_order": "none"}, "notes_on_the_results": {"notes": ["The bands have a gap of 4.71 eV, against a gap of 4.72 eV without spin–orbit coupling.", "Within 0.3 eV of their bottom, the conduction bands have minima at a point near k = (0.57, −0.29, 0.86) (2 valleys). Here k is in the reciprocal axes of the conventional cell. Valleys with a barrier of under 15 meV between them count as one.", "The highest power factor is sought among the dopings of 10¹⁷ to 10²¹ per cm³ that give the coefficient the carriers' own sign, and leave the Fermi level within 0.5 eV of the gap. At 600 and 900 K it is still rising at one of those limits."]}, "run_times": {"this_property": ["r²SCAN+SOC single point with band energies, 2 runs (10 atoms, 4×4×4 k-mesh): 13 s (bands at 43 k-points) and 65 s (bands at 256 k-points) on 16 vCPUs (Intel Xeon).", "BoltzTraP2, band interpolation and Boltzmann transport (10 atoms, 8 bands, 259 irreducible k-points): 3 s on 4 vCPUs (AMD EPYC).", "BoltzTraP2, band interpolation and search for valleys (10 atoms, 8 bands, 259 irreducible k-points): 1 s on 4 vCPUs (AMD EPYC).", "Together these used 21 vCPU-minutes."]}}